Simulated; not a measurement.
{"film": "Rh", "face": "Rh(100)", "precursor": "Rh(acac)(cod)", "co_reactants": ["CH3OH"], "abbreviations": {"Hacac": "acetylacetone (enol), C5H8O2", "acac": "acetylacetonate, C5H7O2", "cod": "1,5-cyclooctadiene, C8H12"}, "about": "A calculated cycle of thermal atomic layer deposition (ALD), in growth on one face of the film itself, so it says nothing of nucleation on another material. Its values are calculated, and use a measurement only where they say so. The precursor and the process may never have been tried, and volatility wasn't calculated. * marks an adsorbed species, (g) a gas and (s) a solid. Formulas show which atoms are joined, and no multiple bonds.", "caveat": "In rev-vdW-DF2's tests of this slab with Cl, CO and an adatom, a finer k-mesh than the energies' moved an energy of adsorption by up to 0.01 eV (0.6%), a wider cell (where the site was the same) by 0.007 eV (0.4%), and more held layers by 0.02 eV (1.1%), where the percentages are of those energies' mean size.", "series": ["Thermal ALD on Rh(100) with CH3OH, in which the metal's precursor changes", "Thermal ALD on Rh(100) from Rh(acac)(cod), in which the co-reactant changes", "Thermal ALD from Rh(acac)(cod) and CH3OH, in which the film or its face changes"], "conditions": "Rh(acac)(cod) at 10 Pa for 2 s, then CH3OH at 100 Pa for 10 s, each followed by 5 s in vacuum.", "method": {"slab": "The slab was cut from the crystal at rev-vdW-DF2's lattice (a = 3.811 Å), and is 7.6 Å thick, with its lowest 60% of atoms held. In rev-vdW-DF2 its surface energy is 14% above that of the lowest face that was tried, (111).", "dft": "Plane-wave PAW DFT in our DFT code. Each adsorbed fragment and each step was calculated alone on a slab about 11 to 14 Å wide. Learned potentials proposed poses and paths, and rev-vdW-DF2 gave the structures and the adsorbates' harmonic vibrations. r²SCAN+rVV10, optB88-vdW and RPBE are single points on those. optB88-vdW is close kin to rev-vdW-DF2, so their agreement shows little. RPBE has no dispersion, and can leave a molecule unbound on those structures, which acts as a false barrier to its landing, so its kinetics means little for bulky precursors.", "network": "The steps were listed by rule: the loss of each ligand, the scissions of small fragments, chosen transfers of H and of ligands, and the ways to volatile products. A step outside that list may be faster. A metal complex or silane that any of our cycles doses is taken only in the pose in which it lands, even where a step makes it on the face. Some have a form that is lower by 0.2 to about 2 eV, so such a step can be far too slow. A larger ligand breaks down only by the one or two routes that a rough search with the learned potential PET-MAD found easiest, and takes H in one order. That choice matters: for one Ru precursor, adding other cycles' carbon fragments cut the growth 7 to 600 times, and the precursor's own deposition thousands of times.", "rates": "Harmonic transition-state theory, on the adsorbates' own modes less a saddle's lowest, with those under 50 cm⁻¹ raised to that, and ideal gases with their full entropy. There's no tunnelling, and equivalent paths count once. Diffusion and a molecule's landing in its adsorbed state are assumed to have no barrier. An atom joins or leaves a solid, with no barrier, as a bare adatom. On a flat face a lone one usually lies well above the solid, so the last ligand may leave more easily at a real step or island. A metal atom can also do so with one of the face's O, as at a kink, and in a further run with one halogen. Either can give etching, which may or may not be real. Where DFT's layers of a compound film's own elements, or of Al or Zn, gather into islands, atoms also pass straight between those and the solids, which can speed etching as well as growth, though a step's values are a lone adatom's. Other atoms first have to leave theirs.", "simulation": "Our own mean-field rate equations, with 15 sites a nm² and nothing fitted to measurements, ran from the clean face for up to 100 cycles. Residues can go on building up for thousands, so even a growth that isn't marked as still changing may later fall, or stop. By-products never return, one with a metal, Si or B but no C or H leaves no faster than its vapour pressure in that functional allows (where it isn't also a reactant, and the calculated solids and 100 Pa of O2 can make it up; RPBE's is often many powers of ten above the others', and can give false etching), and the face keeps its structure. In a cycle, residues stay on top and block the face, and a solid that their chemical potentials favour is only noted. The precursor was also run by itself, on the steps that all its cycles on this face share, and once more with its metal's carbides, nitrides, oxides and phosphides free to grow and one atomic layer of the film within reach. Any carbon of its own can also become graphite, with no barrier, in a third such run, and in no other. In those three its own O, and its N except on a nitride, are crowded as its other fragments are. No other solid has a surface of its own, so the model can miss the growth of an oxide that ends a real window. The cycles ended sooner only where they repeated exactly, or were very slow to integrate. Any others are marked as still changing if their deposit varied by over 5% plus 0.005 atoms a nm² in the last 30, unless they swing. A swing's mean can depend on the time steps. Bare foreign adatoms that are under 1e-20 a site name no solid, unless the face also holds islands of them, or bare carbon chains.", "crowding": "A fragment's binding weakens as in DFT's layers of it, or of one with the same two or more atoms other than H, and steeply beyond the densest, which a small cell can make too sharp for a large ligand. Any other, and NH3, is raised by the layer's spreading pressure times its van der Waals footprint, and if it's volatile by at most its binding. Any attraction in DFT's layers is left out, unless single atoms gather into islands. A gas with a calculated vapour pressure counts as volatile above 1e-4 Pa, a sharp switch that can itself start or stop the growth. Only this cycle's own layers lend their curves, so another cycle on this face may crowd the same fragment differently. A molecule that may lie on top of the layer takes almost no room, so one that evaporates slowly can pile up past a layer. A metal complex's saddle is raised as its reactants are, and any other by the mean of its two sides. There are no hydrogen bonds between unlike species, so NH3 and H2O are hindered too much. In 5678 of our rev-vdW-DF2 calculations of a fragment or a saddle in a layer of another, made after this rule was chosen, the mean rise was 0.52 eV, and 0.80 eV by this rule, whose mean error was 0.50 eV (77% of the rises' mean size). 40% of those layers were of O, CO, Cl or F, and 75% on pure metals. A full layer can jam, since a step's products need their whole size in it, which can give a false lack of growth. Growth can be very sensitive to those sizes: making one residue 7% smaller cut one cycle's a hundredfold, and giving fragments that differ only in H their own sizes, in place of one, moved some onsets by over 200 K, in several functionals alike. The model also assumes that H crowds only H, that bare metal atoms crowd only each other, that a co-reactant's own O, N, halogen, Si, B, Al or Zn species crowd only each other (but for O beside a halide or oxide precursor), and that all the rest crowd each other. In DFT's layers those groups do crowd each other. The assumption stands in for a real layer's defects and for reactions on top of it, so the groups' amounts can add up to more than a real face holds. One further run has a single group. Where a layer was calculated in two cells, and its lone fragment binds more strongly in the wider one than in the narrower, that gain is left out, as is any smaller repulsion."}, "checks_against_measurements": ["This model missed our pass mark against published processes (70% of each outcome right, and temperatures within 50 K, better than guessing their median and 75% in order). So did an earlier version, whose cases guided its changes. It ran at its own doses, on flat faces, and is fitted to no case, but wasn't built blind to any. Growth counted, self-limited or not, at any temperature that the paper tried, unless one foreign solid stayed favoured. The figures are rev-vdW-DF2's. Its new cases are too few for a pass. Of 6 processes that grew the metal, it grew it in 3, but all of those are just old cases with one more dose. In 6 that grew an oxide or a nitride, it grew no metal, but nothing else either. For 7 precursors, its temperatures of decomposition were a mean 219 K from the published ones (42% of the absolute temperature; +162 K with its sign), or 120 K (23%; +40 K) if their carbon can become graphite, against 85 K for guessing their median. Many of the published ones are only upper bounds, and one is disputed. On the old cases, which are no test of the changes, it grew the metal in 19 of the 24 that did (RPBE in 4, and rev-vdW-DF2 in 2 if every adsorbate crowds every other), and wrongly in 3 of the 11 that didn't. It was off by 78 K (16%; +58 K) in 18 lowest reported temperatures of growth, against 47 K for guessing, and by 267 K (50%; +255 K) in 8 of decomposition, or 126 K (24%; +37 K) with graphite, against 86 K. Temperatures outside 50 to 650 °C count as those ends, and without graphite 9 of the 15 precursors didn't decompose below 650 °C. Most of the processes that grew the metal burn the ligands of Ru, Rh or Ir, and none confirms the model's growth from a chloride, or of a silicide or an aluminide.", "The model also missed our pass mark on published processes for Co, Cu, Ni, Pt, W and four nitrides, with no silicide or aluminide among them. They were listed beforehand, but the model was then changed after runs on closely related cycles, and a few weren't calculated. In rev-vdW-DF2 it grew the metal in 13 of 15 that did (7 if every adsorbate crowds every other, and 4 in RPBE), though two of those were only a Cu precursor's own decomposition. The count stayed at 13 until more of nitrogen's steps were added, which made it 14, but that came after these results had been seen, so the gain is no test. It grew the metal in just 2 of 12 more that had been set aside as poorer tests. It grew a conducting nitride in 2 of 10 that did, and only from 450 °C. Of 28 that gave an oxide, another nitride or nothing, it wrongly grew the conductor in 11 (4 with that crowding), and nothing in 14. With O₂ or O₃ as the only co-reactant, all 12 processes of Co, Cu, Ni and W really gave oxides, but it gave the metal in 7. It was off by a mean 122 K (23% of the absolute temperature; +89 K with its sign) in 11 lowest reported temperatures of growth, most of all on the nitrides, against 79 K for guessing their median. In 11 temperatures of decomposition, many only bounds and none on Cu or Ni, it was off by 264 K (51%; +264 K), or 135 K (26%; +84 K) with graphite, against 66 K. Those figures count as 650 °C the 2 that didn't grow below that, and the 7 that didn't decompose (1 with graphite).", "Against the tabulated enthalpies of 26 whole reactions of 12 precursors (halides, carbonyls and RuO₄), for each molecule of precursor, the mean absolute error was 1.57 eV (47% of the mean size) in rev-vdW-DF2, 1.59 (47%) in r²SCAN+rVV10, 1.94 (57%) in optB88-vdW and 1.76 (52%) in RPBE. Every one was too far uphill in every method, so the methods' spread doesn't show this error. VASP repeated three of them in all but RPBE, and was a further 0.05 to 0.36 eV uphill (2% to 13% of the error). In rev-vdW-DF2, 93 differences between them of over 0.3 eV (5.1 on average) were 15% off, and 95% had the right sign. So rev-vdW-DF2 missed our pass mark (0.5 eV and 15%). For 3 that burn two precursors' ligands, the mean absolute error was 5.53 eV (8.9% of the mean size) in rev-vdW-DF2, 4.46 (7.1%) in r²SCAN+rVV10, 5.67 (9.1%) in optB88-vdW and 4.88 (7.8%) in RPBE. So rev-vdW-DF2 missed our pass mark (the same).", "Against 15 barriers of small molecules on Ru, Rh, Ir and NiAl, derived from measurements (three are those of functionals that match molecular beams, one of them RPBE), the mean absolute error was 0.41 eV (46% of the mean size) in rev-vdW-DF2, 0.50 (55%) in r²SCAN+rVV10, 0.35 (39%) in optB88-vdW and 0.16 (18%) in RPBE. On average rev-vdW-DF2 put the 7 from the gas 0.56 eV (77%) too low, the 5 splittings on the surface 0.29 eV (31%) too low and the 3 recombinations 0.28 eV (22%) too high. In rev-vdW-DF2, 29 differences between them of over 0.2 eV (0.87 on average) were 58% off, and 86% had the right sign. So rev-vdW-DF2 missed our pass mark (0.2 eV and 25%, with differences under 50% off and 85% right in sign). RPBE met it. Trends between faces are barely tested. No measured case had a halogen, a precursor or a large ligand, or was on Mo or a silicide.", "Against 9 binding energies of H, O and small molecules on Ru, Rh and Ir, derived from measurements, the mean absolute error was 0.33 eV (29% of the mean size) in rev-vdW-DF2, 0.49 (43%) in r²SCAN+rVV10, 0.33 (29%) in optB88-vdW and 0.29 (25%) in RPBE. In rev-vdW-DF2, all of them were too strong. RPBE's error is mostly that of NH₃ and two alkanes, which it binds too weakly or not at all. In rev-vdW-DF2, 7 differences between them of over 0.2 eV (0.61 on average) were 25% off, and 100% had the right sign. So rev-vdW-DF2 missed our pass mark (0.2 eV and 25%, with differences under 50% off and 85% right in sign). Trends between faces are barely tested. No measured case had a halogen, a precursor or a large ligand, or was on Mo or a compound."], "this_network": {"fragments": 102, "steps": {"with a saddle": 131, "with no saddle on their lowest proposed path": 1, "with an estimated top": 3}, "layers": 12}, "how_steps_are_given": "Each functional's list is the reaction energy and the barrier (electronic, in eV), and log10 of the rate constant per second at 200, 300 and 400 °C. All are for the bare face, and count from reactants that lie apart, so crowding changes them. A rate is the constant times each reactant's coverage, and a landing's is for one site at its dose's pressure. The bonds and the prefactor are rev-vdW-DF2's, and the prefactor goes with the electronic barrier at 300 °C. The lists of fastest steps rank only scissions, chosen transfers and desorption, and not additions or most other reverse steps, which may be faster.", "cycle": {"simulation": "rev-vdW-DF2's at 400 °C", "outcome": "no growth of Rh, with solid C favoured", "route": "A closed route for one unit of film, which doesn't run at any useful rate. It's pieced together from the commonest steps in any of that simulation's cycles, with a preference for taking up a co-reactant and for ordinary by-products.", "net": {"reaction": "Rh(acac)(cod)(g) + 1/2 CH3OH(g) → Rh(s) + cod(g) + Hacac(g) + 1/2 HCHO(g)", "electronic energy, and free energy at 200, 300 and 400 °C with each gas at 1 bar, in eV": {"rev-vdW-DF2": [0.52, -0.5, -0.7, -0.88], "r²SCAN+rVV10": [0.74, -0.28, -0.48, -0.66], "optB88-vdW": [0.57, -0.45, -0.65, -0.84], "RPBE": [0.29, -0.74, -0.93, -1.12]}, "agreement": "The functionals agree on the sign at 300 °C, where they differ by up to 0.45 eV, or 65% of its mean size.", "by_other_methods": {"about": "Enthalpy at 298 K, partly from measurement. The gases and the solid's free atoms are in each method, in Gaussians, with rev-vdW-DF2's vibrations. The atoms condense by their elements' measured enthalpies of sublimation (CRC Handbook, 2000), and a compound forms from its elements in rev-vdW-DF2. It has no spin–orbit coupling, whose lowering of a heavy atom would put deposition further downhill. No rate or simulation uses it. Against the tabulated enthalpies of 12 reductions of gaseous halides and oxides by H₂, the mean absolute error was 0.46 eV (20% of the mean size) in ωB97M-V, 0.55 (23%) in ωB97M(2) and 0.35 (15%) in CCSD(T). So ωB97M-V missed our pass mark (0.5 eV and 15%). On the 26 reactions by which the slabs' methods were checked, the mean absolute error was 0.72 eV (21% of the mean size) in ωB97M-V, 0.85 (25%) in ωB97M(2) and 0.32 (9.4%) in CCSD(T). On the 3 that burn ligands, the mean absolute error was 1.68 eV (2.7% of the mean size) in ωB97M-V, 1.68 (2.7%) in ωB97M(2) and 0.32 (2.1%) in CCSD(T) (on the 1 that gave a value). No scored case had Rh or Ir.", "enthalpy_at_25_°C_eV": {"CCSD(T)": 0.44, "ωB97M-V": -0.03, "ωB97M(2)": 0.58}}}, "doses": [{"dose": "Rh(acac)(cod)", "sum": "Rh(acac)(cod)(g) + 1/2 CCCHCHCC* → Rh(s) + cod(g) + Hacac(g) + 3 C*", "steps": [{"step": "Rh(acac)(cod)(g) → Rh(acac)(cod)*", "rev-vdW-DF2": [-3.26, 0.0, 3.7, 3.6, 3.6], "r²SCAN+rVV10": [-4.0, 0.0, 3.7, 3.6, 3.6], "optB88-vdW": [-3.23, 0.0, 3.7, 3.6, 3.6], "RPBE": [0.02, 0.02, -2.8, -2.8, -2.7]}, {"step": "CCCHCHCC* → CCHCHCC* + C*", "times": "1/2", "rev-vdW-DF2": [-0.12, 1.32, 0.1, 2.5, 4.2], "r²SCAN+rVV10": [-0.11, 1.41, -0.8, 1.7, 3.5], "optB88-vdW": [-0.09, 1.33, 0.0, 2.4, 4.1], "RPBE": [-0.21, 1.23, 1.1, 3.3, 4.9], "bonds_at_the_saddle": "C–C 1.92 Å", "log10_prefactor": 14.1}, {"step": "CCHCHCC* → CCHCHC* + C*", "times": "1/2", "rev-vdW-DF2": [-1.08, 0.86, 3.5, 5.0, 6.1], "r²SCAN+rVV10": [-1.31, 0.79, 4.2, 5.6, 6.6], "optB88-vdW": [-0.9, 0.99, 2.1, 3.8, 5.1], "RPBE": [-0.89, 0.99, 2.1, 3.9, 5.1], "bonds_at_the_saddle": "C–C 1.81 Å", "log10_prefactor": 12.5}, {"step": "CCHCHC* → CHCHC* + C*", "times": "1/2", "rev-vdW-DF2": [0.09, 1.32, -0.6, 1.8, 3.5], "r²SCAN+rVV10": [-0.02, 1.3, -0.4, 1.9, 3.6], "optB88-vdW": [0.11, 1.35, -0.9, 1.6, 3.3], "RPBE": [0.13, 1.38, -1.2, 1.3, 3.0], "bonds_at_the_saddle": "C–C 1.78 Å", "log10_prefactor": 13.4}, {"step": "CHCHC* → C2H2* + C*", "times": "1/2", "rev-vdW-DF2": [-1.18, 0.28, 10.6, 11.0, 11.3], "r²SCAN+rVV10": [-1.29, 0.26, 10.9, 11.2, 11.5], "optB88-vdW": [-1.09, 0.41, 9.1, 9.8, 10.3], "RPBE": [-1.07, 0.4, 9.3, 10.0, 10.4], "bonds_at_the_saddle": "C–C 1.74 Å", "log10_prefactor": 13.5}, {"step": "C2H2* → CHC* + H*", "times": "1/2", "rev-vdW-DF2": [0.09, 0.79, 6.3, 7.5, 8.4], "r²SCAN+rVV10": [-0.01, 0.75, 6.7, 7.9, 8.7], "optB88-vdW": [0.17, 0.86, 5.4, 6.9, 7.9], "RPBE": [0.16, 0.84, 5.7, 7.1, 8.1], "bonds_at_the_saddle": "C–H 1.54 Å", "log10_prefactor": 14.5}, {"step": "CHC* → C2* + H*", "times": "1/2", "rev-vdW-DF2": [0.84, 1.5, -1.5, 1.1, 2.9], "r²SCAN+rVV10": [0.73, 1.49, -1.4, 1.2, 3.0], "optB88-vdW": [0.82, 1.49, -1.4, 1.1, 3.0], "RPBE": [0.9, 1.55, -2.1, 0.6, 2.5], "bonds_at_the_saddle": "C–H 1.63 Å", "log10_prefactor": 14.3}, {"step": "Rh(acac)(cod)* + H* → Rh(cod)* + Hacac*", "note": "Its top is the highest of several saddles.", "rev-vdW-DF2": [-0.32, 0.88, 4.2, 5.8, 6.9], "r²SCAN+rVV10": [-0.14, 1.02, 2.7, 4.6, 5.9], "optB88-vdW": [-0.33, 0.9, 4.0, 5.6, 6.8], "RPBE": [-0.85, 0.9, 4.0, 5.7, 6.8], "bonds_at_the_saddle": "Rh–O 2.34 Å, O–H 1.34 Å", "log10_prefactor": 13.6}, {"step": "Rh(cod)* → Rh* + cod*", "note": "Its top isn't a converged saddle, but is held where a learned potential's was.", "rev-vdW-DF2": [0.39, -2.7, 0.0, 1.9], "r²SCAN+rVV10": [0.27, 1.46, -1.8, 0.7, 2.5], "optB88-vdW": [0.44, 1.5, -2.2, 0.4, 2.2], "RPBE": [1.06, 1.83, -5.8, -2.6, -0.3], "log10_prefactor": 13.5}, {"step": "cod* → cod(g)", "rev-vdW-DF2": [2.36, 2.36, -7.3, -2.9, 0.2], "r²SCAN+rVV10": [2.82, 2.82, -12.2, -6.9, -3.2], "optB88-vdW": [2.28, 2.28, -6.4, -2.1, 0.9], "RPBE": [0.3, 0.3, 13.0, 13.1, 13.1], "log10_prefactor": 17.9}, {"step": "Hacac* → Hacac(g)", "rev-vdW-DF2": [2.13, 2.13, -3.0, 1.0, 3.7], "r²SCAN+rVV10": [2.62, 2.62, -8.2, -3.4, 0.0], "optB88-vdW": [2.11, 2.11, -2.8, 1.1, 3.8], "RPBE": [0.25, 0.25, 13.0, 13.1, 13.1], "log10_prefactor": 19.7}, {"step": "C2* → 2 C*", "times": "1/2", "rev-vdW-DF2": [-1.88, 0.79, 4.3, 5.7, 6.7], "r²SCAN+rVV10": [-2.01, 0.79, 4.3, 5.7, 6.7], "optB88-vdW": [-1.68, 0.91, 3.0, 4.6, 5.8], "RPBE": [-1.75, 0.85, 3.7, 5.2, 6.3], "bonds_at_the_saddle": "C–C 1.80 Å", "log10_prefactor": 12.7}, {"step": "Rh* → Rh(s)", "reaction_energy_eV": {"rev-vdW-DF2": -0.83, "r²SCAN+rVV10": -0.84, "optB88-vdW": -0.76, "RPBE": -0.67}}]}, {"dose": "CH3OH", "sum": "1/2 CH3OH(g) + 3 C* → 1/2 CCCHCHCC* + 1/2 HCHO(g)", "steps": [{"step": "CH3OH(g) → CH3OH*", "times": "1/2", "rev-vdW-DF2": [-0.67, 0.0, 5.2, 5.1, 5.1], "r²SCAN+rVV10": [-0.83, 0.0, 5.2, 5.1, 5.1], "optB88-vdW": [-0.71, 0.0, 5.2, 5.1, 5.1], "RPBE": [-0.08, 0.0, 2.6, 2.7, 2.8]}, {"step": "CH3OH* → CH3O* + H*", "times": "1/2", "rev-vdW-DF2": [-0.36, 0.46, 9.4, 9.9, 10.3], "r²SCAN+rVV10": [-0.49, 0.46, 9.4, 9.9, 10.3], "optB88-vdW": [-0.35, 0.52, 8.9, 9.5, 9.9], "RPBE": [-0.13, 0.68, 7.1, 8.0, 8.6], "bonds_at_the_saddle": "O–H 1.33 Å", "log10_prefactor": 14.0}, {"step": "CH3O* → HCHO* + H*", "times": "1/2", "rev-vdW-DF2": [-0.36, 0.51, 8.5, 9.2, 9.7], "r²SCAN+rVV10": [-0.49, 0.47, 8.9, 9.5, 10.0], "optB88-vdW": [-0.22, 0.6, 7.6, 8.4, 9.1], "RPBE": [-0.09, 0.67, 6.8, 7.8, 8.5], "bonds_at_the_saddle": "C–H 1.60 Å", "log10_prefactor": 13.7}, {"step": "HCHO* → HCHO(g)", "times": "1/2", "rev-vdW-DF2": [1.52, 1.52, 1.5, 4.2, 6.1], "r²SCAN+rVV10": [1.85, 1.85, -2.1, 1.3, 3.6], "optB88-vdW": [1.44, 1.44, 2.3, 4.9, 6.7], "RPBE": [0.63, 0.63, 10.9, 12.0, 12.7], "log10_prefactor": 17.6}, {"step": "2 C* → C2*", "times": "1/2", "rev-vdW-DF2": [1.88, 2.67, -15.5, -10.6, -7.1], "r²SCAN+rVV10": [2.01, 2.8, -16.9, -11.7, -8.0], "optB88-vdW": [1.68, 2.59, -14.7, -9.9, -6.5], "RPBE": [1.75, 2.6, -14.7, -9.9, -6.5], "bonds_at_the_saddle": "C–C 1.80 Å", "log10_prefactor": 12.9}, {"step": "C2* + H* → CHC*", "times": "1/2", "rev-vdW-DF2": [-0.84, 0.66, 5.7, 6.9, 7.8], "r²SCAN+rVV10": [-0.73, 0.76, 4.6, 6.1, 7.1], "optB88-vdW": [-0.82, 0.67, 5.6, 6.8, 7.7], "RPBE": [-0.9, 0.65, 5.8, 7.0, 7.8], "bonds_at_the_saddle": "C–H 1.63 Å", "log10_prefactor": 12.7}, {"step": "CHC* + H* → C2H2*", "times": "1/2", "rev-vdW-DF2": [-0.09, 0.69, 5.5, 6.8, 7.7], "r²SCAN+rVV10": [0.01, 0.76, 4.8, 6.2, 7.2], "optB88-vdW": [-0.17, 0.69, 5.4, 6.7, 7.7], "RPBE": [-0.16, 0.68, 5.6, 6.9, 7.8], "bonds_at_the_saddle": "C–H 1.54 Å", "log10_prefactor": 12.8}, {"step": "C2H2* + C* → CHCHC*", "times": "1/2", "rev-vdW-DF2": [1.18, 1.46, -2.5, 0.2, 2.1], "r²SCAN+rVV10": [1.29, 1.55, -3.4, -0.6, 1.4], "optB88-vdW": [1.09, 1.51, -3.0, -0.3, 1.7], "RPBE": [1.07, 1.47, -2.6, 0.1, 2.0], "bonds_at_the_saddle": "C–C 1.74 Å", "log10_prefactor": 13.0}, {"step": "CHCHC* + C* → CCHCHC*", "times": "1/2", "rev-vdW-DF2": [-0.09, 1.22, -0.4, 1.9, 3.5], "r²SCAN+rVV10": [0.02, 1.33, -1.5, 1.0, 2.7], "optB88-vdW": [-0.11, 1.23, -0.5, 1.8, 3.4], "RPBE": [-0.13, 1.25, -0.7, 1.7, 3.3], "bonds_at_the_saddle": "C–C 1.78 Å", "log10_prefactor": 12.6}, {"step": "CCHCHC* + C* → CCHCHCC*", "times": "1/2", "rev-vdW-DF2": [1.08, 1.94, -7.7, -4.1, -1.5], "r²SCAN+rVV10": [1.31, 2.1, -9.3, -5.5, -2.7], "optB88-vdW": [0.9, 1.89, -7.1, -3.6, -1.1], "RPBE": [0.89, 1.88, -7.0, -3.5, -1.1], "bonds_at_the_saddle": "C–C 1.81 Å", "log10_prefactor": 13.0}, {"step": "CCHCHCC* + C* → CCCHCHCC*", "times": "1/2", "rev-vdW-DF2": [0.12, 1.45, -2.8, -0.1, 1.8], "r²SCAN+rVV10": [0.11, 1.51, -3.5, -0.7, 1.3], "optB88-vdW": [0.09, 1.42, -2.6, 0.1, 1.9], "RPBE": [0.21, 1.44, -2.7, -0.1, 1.8], "bonds_at_the_saddle": "C–C 1.92 Å", "log10_prefactor": 12.6}]}]}, "competing_reactions": {"fastest_steps_of_each_reactant_and_ligand": {"Rh(acac)(cod)*": [{"step": "Rh(acac)(cod)* → Rh(cyclo[CCH2CH2CHCHCH2CH2CH])(acac)* + H*", "rev-vdW-DF2": [-0.65, 0.1, 12.7, 12.8, 12.8], "r²SCAN+rVV10": [-0.77, 0.08, 13.0, 12.9, 12.9], "optB88-vdW": [-0.56, 0.17, 12.0, 12.2, 12.3], "RPBE": [-0.36, 0.21, 11.6, 11.8, 11.9], "bonds_at_the_saddle": "C–H 1.44 Å", "log10_prefactor": 13.6}, {"step": "Rh(acac)(cod)* → Rh(cyclo[CH2CH2CHCHCH2CHCHCH])(acac)* + H*", "rev-vdW-DF2": [-0.25, 0.5, 8.8, 9.5, 10.0], "r²SCAN+rVV10": [-0.38, 0.47, 9.1, 9.7, 10.2], "optB88-vdW": [-0.12, 0.6, 7.7, 8.6, 9.2], "RPBE": [0.14, 0.79, 5.8, 7.0, 7.9], "bonds_at_the_saddle": "C–H 1.50 Å", "log10_prefactor": 13.9}, {"step": "Rh(acac)(cod)* → Rh(CH3C(O)CHC(CH2)O)(cod)* + H*", "rev-vdW-DF2": [-0.3, 0.57, 8.0, 8.7, 9.3], "r²SCAN+rVV10": [-0.35, 0.49, 8.8, 9.4, 9.9], "optB88-vdW": [-0.28, 0.64, 7.2, 8.1, 8.7], "RPBE": [-0.33, 0.88, 4.7, 6.0, 7.0], "bonds_at_the_saddle": "C–H 1.48 Å", "log10_prefactor": 13.7}, {"step": "Rh(acac)(cod)* → Rh(acac)(cod)(g)", "rev-vdW-DF2": [3.26, 3.26, -15.6, -9.4, -5.1], "r²SCAN+rVV10": [4.0, 4.0, -23.5, -15.9, -10.7], "optB88-vdW": [3.23, 3.23, -15.3, -9.2, -4.9], "RPBE": [-0.02, 0.0, 13.0, 13.1, 13.1], "log10_prefactor": 19.3}], "CH3OH*": [{"step": "acac* + CH3OH* → Hacac* + CH3O*", "rev-vdW-DF2": [-0.39, 0.04, 11.7, 11.6, 11.4], "r²SCAN+rVV10": [-0.46, 0.01, 12.0, 11.8, 11.6], "optB88-vdW": [-0.37, 0.06, 11.5, 11.4, 11.3], "RPBE": [-0.12, 0.51, 6.7, 7.4, 7.9], "bonds_at_the_saddle": "O–H 1.26 Å, O–H 1.19 Å", "log10_prefactor": 11.9}, {"step": "CH3OH* → CH3OH(g)", "rev-vdW-DF2": [0.67, 0.67, 9.3, 10.3, 11.1], "r²SCAN+rVV10": [0.83, 0.83, 7.6, 9.0, 9.9], "optB88-vdW": [0.71, 0.71, 8.9, 10.0, 10.7], "RPBE": [0.08, 0.08, 13.0, 13.1, 13.1], "log10_prefactor": 16.2}, {"step": "CH3OH* → CH3O* + H*", "values": "as above"}], "acac*": [{"step": "acac* + CH3OH* → Hacac* + CH3O*", "values": "as above"}, {"step": "acac* → CH3C(O)CHC(CH2)O* + H*", "rev-vdW-DF2": [-0.43, 0.29, 10.1, 10.4, 10.6], "r²SCAN+rVV10": [-0.61, 0.18, 11.2, 11.3, 11.4], "optB88-vdW": [-0.36, 0.39, 9.0, 9.5, 9.8], "RPBE": [-0.03, 0.65, 6.2, 7.2, 7.9], "bonds_at_the_saddle": "C–H 1.43 Å", "log10_prefactor": 12.9}], "cod*": [{"step": "cod* → cyclo[CH2CH2CHCHCH2CHCHCH]* + H*", "rev-vdW-DF2": [-0.54, 0.13, 12.2, 12.3, 12.3], "r²SCAN+rVV10": [-0.64, 0.08, 12.7, 12.7, 12.7], "optB88-vdW": [-0.49, 0.21, 11.4, 11.6, 11.8], "RPBE": [-0.41, 0.23, 11.1, 11.4, 11.6], "bonds_at_the_saddle": "C–H 1.36 Å", "log10_prefactor": 13.4}, {"step": "cod* → cyclo[CCH2CH2CHCHCH2CH2CH]* + H*", "rev-vdW-DF2": [-0.37, 0.37, 10.5, 10.9, 11.1], "r²SCAN+rVV10": [-0.52, 0.25, 11.7, 11.9, 12.0], "optB88-vdW": [-0.24, 0.53, 8.7, 9.4, 9.9], "RPBE": [-0.18, 0.58, 8.2, 9.0, 9.5], "bonds_at_the_saddle": "C–H 1.48 Å", "log10_prefactor": 14.1}, {"step": "cod* → cod(g)", "values": "as above"}]}, "the_precursor_alone": {"about": "One dose and purge of the precursor on the clean face at 400 °C, in rev-vdW-DF2's simulation.", "gases_given_off_less_taken_up_per_nm2": {"H2(g)": 8.9, "CO(g)": 2.0, "Rh(acac)(cod)(g)": -1.0}, "left_on_each_nm2": {"C*": 6.4, "CCCHCHCC*": 0.74, "CCHCHCC*": 0.068}, "one_of_its_routes": "Rh(acac)(cod)(g) → Rh(s) + CCCHCHCC* + 2 CO(g) + 17/2 H2(g) + 5 C*", "steps": [{"step": "Rh(acac)(cod)(g) → Rh(acac)(cod)*", "values": "as above"}, {"step": "Rh(acac)(cod)* → Rh(cod)* + acac*", "rev-vdW-DF2": [-0.29, 0.53, 7.5, 8.6, 9.3], "r²SCAN+rVV10": [-0.17, 0.67, 6.0, 7.3, 8.2], "optB88-vdW": [-0.32, 0.43, 8.6, 9.5, 10.1], "RPBE": [-0.85, 0.0, 13.0, 13.1, 13.1], "bonds_at_the_saddle": "Rh–O 3.32 Å", "log10_prefactor": 13.2}, {"step": "Rh(cod)* → Rh(cyclo[CCH2CH2CHCHCH2CH2CH])* + H*", "rev-vdW-DF2": [-0.18, 0.39, 10.0, 10.3, 10.5], "r²SCAN+rVV10": [-0.38, 0.24, 11.6, 11.6, 11.7], "optB88-vdW": [0.01, 0.59, 7.9, 8.6, 9.1], "RPBE": [0.41, 0.97, 3.8, 5.2, 6.2], "bonds_at_the_saddle": "C–H 1.44 Å", "log10_prefactor": 13.7}, {"step": "Rh(cyclo[CCH2CH2CHCHCH2CH2CH])* → Rh* + cyclo[CCH2CH2CHCHCH2CH2CH]*", "rev-vdW-DF2": [0.19, 1.6, 3.7, 5.1], "r²SCAN+rVV10": [0.12, 1.14, 1.8, 3.9, 5.3], "optB88-vdW": [0.19, 1.1, 2.3, 4.3, 5.6], "RPBE": [0.47, 1.44, -1.3, 1.3, 3.1], "bonds_at_the_saddle": "Rh–C 2.63 Å", "log10_prefactor": 13.9}, {"step": "cyclo[CCH2CH2CHCHCH2CH2CH]* → cyclo[CCH2CH2CHCHCH2CHCH]* + H*", "rev-vdW-DF2": [-0.59, 0.08, 12.9, 12.9, 12.9], "r²SCAN+rVV10": [-0.67, 0.03, 13.0, 13.1, 13.1], "optB88-vdW": [-0.52, 0.16, 12.0, 12.2, 12.3], "RPBE": [-0.45, 0.19, 11.7, 11.9, 12.0], "bonds_at_the_saddle": "C–H 1.37 Å", "log10_prefactor": 13.6}, {"step": "cyclo[CCH2CH2CHCHCH2CHCH]* → cyclo[CCH2CH2CHCCH2CHCH]* + H*", "rev-vdW-DF2": [-0.23, 0.29, 11.1, 11.5, 11.7], "r²SCAN+rVV10": [-0.29, 0.28, 11.2, 11.5, 11.8], "optB88-vdW": [-0.19, 0.34, 10.6, 11.0, 11.4], "RPBE": [-0.14, 0.37, 10.3, 10.8, 11.2], "bonds_at_the_saddle": "C–H 1.59 Å", "log10_prefactor": 14.0}, {"step": "cyclo[CCH2CH2CHCCH2CHCH]* → cyclo[CCH2CHCHCCH2CHCH]* + H*", "rev-vdW-DF2": [-0.2, 0.37, 10.1, 10.6, 10.9], "r²SCAN+rVV10": [-0.26, 0.35, 10.3, 10.7, 11.0], "optB88-vdW": [-0.15, 0.45, 9.3, 9.9, 10.3], "RPBE": [0.0, 0.55, 8.2, 9.0, 9.5], "bonds_at_the_saddle": "C–H 1.39 Å", "log10_prefactor": 13.8}, {"step": "cyclo[CCH2CHCHCCH2CHCH]* → cyclo[CCH2CHCHCCHCHCH]* + H*", "rev-vdW-DF2": [-0.11, 0.54, 8.7, 9.5, 10.0], "r²SCAN+rVV10": [-0.18, 0.53, 8.9, 9.6, 10.1], "optB88-vdW": [-0.05, 0.62, 7.8, 8.7, 9.4], "RPBE": [-0.03, 0.63, 7.8, 8.7, 9.4], "bonds_at_the_saddle": "C–H 1.57 Å", "log10_prefactor": 14.2}, {"step": "cyclo[CCH2CHCHCCHCHCH]* → cyclo[CCHCHCHCCHCHCH]* + H*", "rev-vdW-DF2": [-0.14, 0.51, 9.0, 9.7, 10.2], "r²SCAN+rVV10": [-0.2, 0.5, 9.1, 9.8, 10.3], "optB88-vdW": [-0.08, 0.59, 8.1, 9.0, 9.6], "RPBE": [-0.05, 0.6, 8.0, 8.9, 9.5], "bonds_at_the_saddle": "C–H 1.55 Å", "log10_prefactor": 14.2}, {"step": "cyclo[CCHCHCHCCHCHCH]* → CHCHCCHCHCHCCH*", "rev-vdW-DF2": [-1.27, 0.71, 6.2, 7.5, 8.4], "r²SCAN+rVV10": [-1.43, 0.74, 5.9, 7.2, 8.1], "optB88-vdW": [-1.28, 0.74, 5.9, 7.2, 8.2], "RPBE": [-1.23, 0.77, 5.6, 7.0, 7.9], "bonds_at_the_saddle": "C–C 1.92 Å", "log10_prefactor": 13.8}, {"step": "acac* → CH3C(O)CHC(CH2)O* + H*", "values": "as above"}, {"step": "CH3C(O)CHC(CH2)O* → CH2C(O)CHC(CH2)O* + H*", "rev-vdW-DF2": [-0.44, 0.26, 11.3, 11.6, 11.8], "r²SCAN+rVV10": [-0.57, 0.2, 12.0, 12.2, 12.3], "optB88-vdW": [-0.39, 0.34, 10.5, 10.9, 11.2], "RPBE": [-0.29, 0.38, 10.1, 10.6, 10.9], "bonds_at_the_saddle": "C–H 1.41 Å", "log10_prefactor": 13.9}, {"step": "CH2C(O)CHC(CH2)O* → CH2C(O)CHC(CH)O* + H*", "rev-vdW-DF2": [0.24, 0.77, 6.3, 7.6, 8.4], "r²SCAN+rVV10": [0.24, 0.81, 6.0, 7.2, 8.1], "optB88-vdW": [0.32, 0.86, 5.4, 6.8, 7.8], "RPBE": [0.25, 0.78, 6.3, 7.5, 8.4], "bonds_at_the_saddle": "C–H 1.61 Å", "log10_prefactor": 14.3}, {"step": "CHCHCCHCHCHCCH* → CHCHCCHCHCHCC* + H*", "rev-vdW-DF2": [0.21, 0.85, 5.4, 6.8, 7.8], "r²SCAN+rVV10": [0.11, 0.8, 5.8, 7.1, 8.1], "optB88-vdW": [0.27, 0.91, 4.7, 6.2, 7.3], "RPBE": [0.27, 0.9, 4.8, 6.3, 7.4], "bonds_at_the_saddle": "C–H 1.58 Å", "log10_prefactor": 14.2}, {"step": "CH2C(O)CHC(CH)O* → CH2C(O)CHC(C)O* + H*", "rev-vdW-DF2": [-0.04, 0.64, 8.2, 9.2, 9.9], "r²SCAN+rVV10": [-0.04, 0.69, 7.6, 8.7, 9.5], "optB88-vdW": [0.03, 0.71, 7.4, 8.6, 9.4], "RPBE": [-0.2, 0.48, 9.8, 10.6, 11.1], "bonds_at_the_saddle": "C–H 1.42 Å", "log10_prefactor": 14.8}, {"step": "CHCHCCHCHCHCC* → CHCCHCHCHCC* + CH*", "rev-vdW-DF2": [-0.53, 1.17, 2.0, 4.1, 5.5], "r²SCAN+rVV10": [-0.61, 1.2, 1.7, 3.8, 5.3], "optB88-vdW": [-0.42, 1.3, 0.6, 2.9, 4.5], "RPBE": [-0.49, 1.23, 1.3, 3.5, 5.0], "bonds_at_the_saddle": "C–C 1.65 Å", "log10_prefactor": 14.3}, {"step": "CH2C(O)CHC(C)O* → CH2C(O)CHCO* + C*", "rev-vdW-DF2": [-1.03, 0.89, 4.2, 5.8, 6.9], "r²SCAN+rVV10": [-1.3, 0.89, 4.2, 5.8, 6.9], "optB88-vdW": [-0.93, 0.95, 3.6, 5.3, 6.5], "RPBE": [-0.67, 1.0, 3.0, 4.8, 6.1], "bonds_at_the_saddle": "C–C 1.82 Å", "log10_prefactor": 13.6}, {"step": "CHCCHCHCHCC* → CCCHCHCHCC* + H*", "rev-vdW-DF2": [0.28, 0.92, 4.7, 6.2, 7.3], "r²SCAN+rVV10": [0.18, 0.88, 5.1, 6.5, 7.6], "optB88-vdW": [0.33, 0.98, 4.1, 5.7, 6.8], "RPBE": [0.34, 0.98, 4.1, 5.7, 6.9], "bonds_at_the_saddle": "C–H 1.58 Å", "log10_prefactor": 14.3}, {"step": "CCCHCHCHCC* → CCHCHCHCC* + C*", "rev-vdW-DF2": [-0.51, 1.48, -1.5, 1.2, 3.1], "r²SCAN+rVV10": [-0.55, 1.61, -2.9, 0.0, 2.1], "optB88-vdW": [-0.46, 1.43, -1.0, 1.6, 3.5], "RPBE": [-0.69, 1.08, 2.7, 4.7, 6.1], "bonds_at_the_saddle": "C–C 1.91 Å", "log10_prefactor": 14.2}, {"step": "CH2C(O)CHCO* → CHC(O)CHCO* + H*", "rev-vdW-DF2": [0.38, 0.96, 4.5, 6.1, 7.2], "r²SCAN+rVV10": [0.39, 1.02, 3.9, 5.6, 6.7], "optB88-vdW": [0.45, 1.05, 3.6, 5.3, 6.5], "RPBE": [0.35, 0.94, 4.8, 6.3, 7.3], "bonds_at_the_saddle": "C–H 1.59 Å", "log10_prefactor": 14.5}, {"step": "CHC(O)CHCO* → CC(O)CHCO* + H*", "rev-vdW-DF2": [0.04, 0.68, 7.7, 8.8, 9.6], "r²SCAN+rVV10": [0.02, 0.72, 7.3, 8.5, 9.3], "optB88-vdW": [0.1, 0.74, 7.0, 8.3, 9.1], "RPBE": [-0.12, 0.53, 9.3, 10.1, 10.7], "bonds_at_the_saddle": "C–H 1.46 Å", "log10_prefactor": 14.8}, {"step": "CC(O)CHCO* → OCCHCO* + C*", "rev-vdW-DF2": [-0.56, 0.8, 5.5, 7.0, 8.0], "r²SCAN+rVV10": [-0.67, 0.82, 5.3, 6.8, 7.9], "optB88-vdW": [-0.52, 0.84, 5.2, 6.7, 7.8], "RPBE": [-0.46, 0.9, 4.5, 6.1, 7.3], "bonds_at_the_saddle": "C–C 2.14 Å", "log10_prefactor": 14.0}, {"step": "CCHCHCHCC* → CCCHCHCC* + H*", "rev-vdW-DF2": [-0.16, 0.51, 8.7, 9.4, 9.9], "r²SCAN+rVV10": [-0.34, 0.38, 10.0, 10.5, 10.9], "optB88-vdW": [-0.03, 0.66, 7.1, 8.1, 8.8], "RPBE": [0.14, 0.81, 5.5, 6.7, 7.6], "bonds_at_the_saddle": "C–H 1.55 Å", "log10_prefactor": 13.9}, {"step": "OCCHCO* → CHCO* + CO*", "rev-vdW-DF2": [-0.97, 0.23, 11.4, 11.8, 12.1], "r²SCAN+rVV10": [-0.96, 0.31, 10.6, 11.2, 11.5], "optB88-vdW": [-0.96, 0.26, 11.1, 11.6, 11.9], "RPBE": [-1.18, 0.07, 13.0, 13.1, 13.1], "bonds_at_the_saddle": "C–C 1.78 Å", "log10_prefactor": 13.9}, {"step": "CHCO* → CO* + CH*", "rev-vdW-DF2": [-1.21, 0.3, 10.0, 10.5, 10.9], "r²SCAN+rVV10": [-1.34, 0.27, 10.3, 10.7, 11.1], "optB88-vdW": [-1.17, 0.36, 9.4, 10.0, 10.4], "RPBE": [-1.23, 0.3, 10.0, 10.5, 10.8], "bonds_at_the_saddle": "C–C 1.59 Å", "log10_prefactor": 13.1}, {"step": "CO* → CO(g)", "times": "2", "rev-vdW-DF2": [2.12, 2.12, -6.1, -2.3, 0.3], "r²SCAN+rVV10": [2.33, 2.33, -8.4, -4.2, -1.3], "optB88-vdW": [2.06, 2.06, -5.5, -1.8, 0.7], "RPBE": [1.66, 1.66, -1.3, 1.7, 3.7], "log10_prefactor": 16.3}, {"step": "CH* → C* + H*", "times": "2", "rev-vdW-DF2": [-0.2, 0.64, 7.6, 8.6, 9.3], "r²SCAN+rVV10": [-0.31, 0.61, 8.0, 9.0, 9.6], "optB88-vdW": [-0.14, 0.74, 6.7, 7.8, 8.7], "RPBE": [-0.11, 0.73, 6.7, 7.9, 8.7], "bonds_at_the_saddle": "C–H 1.39 Å", "log10_prefactor": 14.3}, {"step": "2 H* → H2*, with no saddle by assumption", "times": "17/2", "note": "Many starts of H2* fell apart as they relaxed on the learned potential PET-MAD, so the simulation lets it split and rejoin with no saddle, beside any path that has one. DFT didn't test that.", "reaction_energy_eV": {"rev-vdW-DF2": 0.99, "r²SCAN+rVV10": 1.2, "optB88-vdW": 0.89, "RPBE": 0.8}}, {"step": "H2* → H2(g)", "times": "17/2", "rev-vdW-DF2": [0.05, 0.05, 11.3, 11.2, 11.2], "r²SCAN+rVV10": [0.08, 0.08, 11.0, 11.0, 11.0], "optB88-vdW": [0.07, 0.07, 11.1, 11.1, 11.1], "RPBE": [-0.05, 0.0, 12.4, 12.1, 11.9], "log10_prefactor": 11.7}, {"step": "Rh* → Rh(s)", "values": "as above"}]}, "by_thermodynamics": {"about": "Each reactant's most favourable overall reaction by itself or with the film, whatever its rate, among the calculated solids and this network's gases, by rev-vdW-DF2's free energy at 300 °C.", "Rh(acac)(cod)": {"reaction": "Rh(acac)(cod)(g) → Rh(s) + 29/4 C(s) + CO2(g) + 19/4 CH4(g)", "electronic energy, and free energy at 200, 300 and 400 °C with each gas at 1 bar, in eV": {"rev-vdW-DF2": [-4.42, -7.87, -8.51, -9.13], "r²SCAN+rVV10": [-4.42, -7.87, -8.51, -9.14], "optB88-vdW": [-4.48, -7.93, -8.57, -9.19], "RPBE": [-4.36, -7.81, -8.45, -9.07]}, "agreement": "The functionals agree on the sign at 300 °C, where they differ by up to 0.12 eV, or 1% of its mean size."}, "CH3OH": {"reaction": "CH3OH(g) → 1/4 CO2(g) + 3/4 CH4(g) + 1/2 H2O(g)", "electronic energy, and free energy at 200, 300 and 400 °C with each gas at 1 bar, in eV": {"rev-vdW-DF2": [-0.68, -0.99, -1.04, -1.09], "r²SCAN+rVV10": [-0.7, -1.01, -1.06, -1.11], "optB88-vdW": [-0.68, -0.99, -1.04, -1.1], "RPBE": [-0.78, -1.09, -1.15, -1.2]}, "agreement": "The functionals agree on the sign at 300 °C, where they differ by up to 0.11 eV, or 10% of its mean size."}}, "decomposition_in_the_gas": {"method": "Single points in Gaussian bases in our DFT code, on PBE0-D3(BJ) structures, for the single steps that a search with the learned potential OrbMol-v2 found likeliest. Saddles have transition-state theory's rates, and bonds that break without one a ceiling, from rejoining at every collision. The rates are for 10 Pa of the vapour in 100 Pa of N2, and are forward ones alone, so less is lost where the products rejoin. Surfaces, chains and routes of several steps aren't counted, and can be far faster. Against 5 measured rates of silanes' and aluminium alkyls' eliminations at high pressure, the rates were off by a mean factor of 18.1 in ωB97M-V, 19.8 in PBE0-D3(BJ) and 86.0 in r²SCAN-D4. As free-energy barriers, in ωB97M-V, 8 differences between them of over 0.2 eV (0.68 on average) were 29% off, and 100% had the right sign. So ωB97M-V missed our pass mark (tenfold, with differences under 50% off and 85% right in sign). No transition metal's rate was checked, nor the slowing at low pressure. These rates aren't in the simulation.", "Rh(acac)(cod)": {"fastest_at_400_°C": "Rh(acac)(cod) → Rh(CH3)(cod) + CH3C(O)CHCO", "doubts": ["A cyclic diene can pass its hydrogens to the metal and on to another ligand, or lose them as H2, in several steps, which the total lacks."], "log10 of a ceiling on the calculated channels' forward rate per second at 200, 300 and 400 °C": {"ωB97M-V": [-12.1, -6.2, -2.0], "PBE0-D3(BJ)": [-12.2, -6.2, -2.1], "r²SCAN-D4": [-12.0, -6.1, -1.9], "ωB97M(2)": [-13.1, -7.0, -2.7], "CCSD(T)": [-12.6, -6.6, -2.4]}}, "CH3OH": {"fastest_at_400_°C": "CH3OH → CH3 + OH", "log10 of a ceiling on the calculated channels' forward rate per second at 200, 300 and 400 °C": {"ωB97M-V": [-27.2, -20.1, -15.0], "PBE0-D3(BJ)": [-26.3, -19.3, -14.4], "r²SCAN-D4": [-24.5, -17.9, -13.2], "ωB97M(2)": [-27.5, -20.3, -15.2], "CCSD(T)": [-26.8, -19.7, -14.8]}}}}, "simulated_growth": {"about": "Simulated every 25 °C. Growth is the metal's atoms a nm² in the last cycle, and counts from 0.15. It's unlimited, as in chemical vapour deposition, if it's over 30 or if a dose of the precursor by itself still deposits over a quarter as much after 200 to 1,900 s of it, on the shared steps, which lack any traps or routes that this cycle's add. That deposit may then still be changing, by tenfold or more. What one reactant deposits otherwise is named at about that share, and etching is a net loss of the metal. Such rates assume an endless supply of gas. Self-limited growth needn't be saturated, since the cycle may clear the residues that stop a reactant by itself. A window is where growth is self-limited, the metal's share of the deposit is within 9 at.% of the film's, the precursor doesn't go on depositing with its residues, and no foreign solid is named. One is named only if it's favoured at the end of every dose (in unlimited growth, of the precursor's), among the elements and the incomplete set of compounds, nearly all binary, that were calculated. The face also has to hold over one atom a nm² of each of its foreign elements, even if only in whole ligands, so a solid may be favoured within a window too. Of several, the one that gains most for each of its atoms is named, though another may be more stable. All four functionals put every checked deposition from a halide, a carbonyl or RuO4 too far uphill, by about half of its enthalpy's mean size, so a lack of growth, or etching, may be false even where they agree.", "doubt": "The precursor's carbon has no sink in the model's main runs, so any that stays shuts the face, and limits the growth by assumption. A lack of deposition by the precursor alone, or a window's upper end, is therefore no sign that it's stable. In the other limit, if its carbon can also become graphite with no barrier, which may be too easy, the precursor alone first goes on depositing at 275 °C in rev-vdW-DF2. Only bare C atoms and chains become graphite, so any other fragments can jam the face, and delay that by over 100 K.", "rev-vdW-DF2": {"outcomes": {"50 to 650 °C": "no growth of Rh, with solid C favoured"}, "°C": [100, 150, 200, 250, 300, 350, 400], "Rh in a cycle": [0, 0, 0, 0, 0, 0, 0], "Rh from the precursor alone, with no sink for its carbon": [0, 0, 0, 0, 0, 0, 0], "Rh from the precursor alone, if its residues can form solids, and its carbon graphite, with no barrier": [0, 0.0052, 0, 0.043, 2.4, 7.3, 62], "C left in broken ligands by its first dose": [18, 17, 14, 14, 13, 12, 11], "at_400_°C_where_the_cycles_give_no_growth": {"left_on_each_nm2": {"C*": 9.4, "CCCHCHCC*": 0.29}}}, "r²SCAN+rVV10": {"outcomes": {"50 to 650 °C": "no growth of Rh, with solid C favoured"}, "°C": [100, 150, 200, 250, 300, 350, 400], "Rh in a cycle": [0, 0, 0, 0, 0, 0, 0], "Rh from the precursor alone, with no sink for its carbon": [0, 0, 0, 0, 0, 0, 0], "Rh from the precursor alone, if its residues can form solids, and its carbon graphite, with no barrier": [0, 0, 0, 0, 0.099, 2.2, 7.6], "C left in broken ligands by its first dose": [18, 20, 19, 16, 16, 15, 14], "at_400_°C_where_the_cycles_give_no_growth": {"left_on_each_nm2": {"C*": 7.7, "CCCHCHCC*": 1.1}}}, "optB88-vdW": {"outcomes": {"50 to 650 °C": "no growth of Rh, with solid C favoured"}, "°C": [100, 150, 200, 250, 300, 350, 400], "Rh in a cycle": [0, 0, 0, 0, 0, 0, 0], "Rh from the precursor alone, with no sink for its carbon": [0, 0, 0, 0, 0, 0, 0], "Rh from the precursor alone, if its residues can form solids, and its carbon graphite, with no barrier": [0.0051, 0.0061, 0, 0, 2.8, 6.3, 43], "C left in broken ligands by its first dose": [19, 21, 16, 16, 16, 15, 15], "at_400_°C_where_the_cycles_give_no_growth": {"left_on_each_nm2": {"C*": 6.5, "CCCHCHCC*": 1.3, "CCHCHCC*": 0.11}}}, "RPBE": {"outcomes": {"50 to 125 °C": "no growth of Rh", "150 °C": "no growth of Rh, with solid C favoured", "175 to 650 °C": "no growth of Rh"}, "°C": [100, 150, 200, 250, 300, 350, 400], "Rh in a cycle": [0, 0, 0, 0, 0, 0, 0], "Rh from the precursor alone, with no sink for its carbon": [0, 0, 0, 0, 0, 0, 0], "Rh from the precursor alone, if its residues can form solids, and its carbon graphite, with no barrier": [0, 0, 0, 0, 0, 0, 0], "C left in broken ligands by its first dose": [0.38, 0.33, 0.29, 0.26, 0.26, 0.27, 0.28], "at_400_°C_where_the_cycles_give_no_growth": {"left_on_each_nm2": {"C*": 3.5}, "most_limiting_step": "The face is still slowly filling with C, of which the doses remove less than they bring."}}, "rev-vdW-DF2, if every adsorbate crowds every other": {"50 to 650 °C": "no growth of Rh, with solid C favoured"}}, "one_simulated_cycle": {"about": "Cycle 41 of rev-vdW-DF2's simulation at 400 °C, on each nm². Only the largest amounts are given.", "doses": [{"dose": "Rh(acac)(cod)", "gases_given_off_less_taken_up": {"H2(g)": 0.014}, "left_after_its_purge": {"C*": 9.5, "CCCHCHCC*": 0.28}}, {"dose": "CH3OH", "gases_given_off_less_taken_up": {"H2(g)": 4.5, "CH3OH(g)": -3.4, "HCHO(g)": 2.2, "CO(g)": 1.1}, "left_after_its_purge": {"C*": 9.4, "CCCHCHCC*": 0.29}}]}, "simulated_window_up_to_400_°C": {"rev-vdW-DF2": "none", "r²SCAN+rVV10": "none", "optB88-vdW": "none", "RPBE": "none", "agreement": "No functional has one.", "rev-vdW-DF2, if every adsorbate crowds every other": "none"}}